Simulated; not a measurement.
{"formula": "CaMoO4", "space_group": "I4_1/a", "property": "the elastic constants, and the bulk, shear and Young's moduli", "method": {"name": "small strains, starting from the crystal as relaxed in r²SCAN+D3", "program": "our DFT code", "run_in": "r²SCAN+D3", "as_run": ["Our DFT code strained the relaxed crystal, in r²SCAN+D3."], "in_general": "The cell is strained slightly along each independent direction, its atoms are relaxed, and the elastic constants are read from the stresses, in the ground state's own method and magnetic order. The moduli are Hill's means for a dense polycrystal at 0 K. They say how a perfect crystal gives at first, and nothing of when it yields or breaks. Our DFT code, VASP or ABINIT gives the forces and stresses, and our own scripts fit the constants to them. Outside our DFT code they also relax the atoms, and they correct VASP's stress for its cutoff."}, "notes": ["Our DFT code strained the relaxed crystal, in r²SCAN+D3."], "values": {"bulk_modulus_in_GPa": 88, "shear_modulus_in_GPa": 42, "Young's_modulus_in_GPa": 109}, "structure": {"origin_choice": 2, "cell": {"a": 5.204, "c": 11.318}, "sites": [["Ca", "4a", 0, 0.25, 0.125], ["Mo", "4b", 0, 0.25, 0.625], ["O", "16f", 0.1524, 0.0073, 0.7101]], "relaxed_in": "r²SCAN+D3", "starting_structure": "a measured one from the Crystallography Open Database"}, "notes_on_the_results": {"notes": ["Elastic constants in GPa (atoms relaxed under strains of about 1%, x along a and y in the plane of a and b): C₁₁ = 158, C₁₂ = 69.6, C₁₃ = 51.5, C₃₃ = 137, C₄₄ = 38.6, C₆₆ = 48.0, C₁₆ = −16.9.", "A polycrystal, by Hill's mean: bulk modulus 88.2 GPa, shear modulus 42.3 GPa, Young's modulus 109 GPa, Poisson's ratio 0.29."]}, "run_times": {"this_calculation": ["Our DFT code, r²SCAN+D3 relaxation in a fixed cell for the elastic constants, 4 runs (12 atoms, 128 k-points): from 11 s (5 steps) to 1.9 min (6 steps) on 16 vCPUs (Intel Xeon), summing to 3.7 min.", "Our DFT code, r²SCAN+D3 relaxation in a fixed cell for the elastic constants (12 atoms, 128 k-points, 2 steps): 14 s on 4 vCPUs (Intel Xeon).", "Together these used 60 vCPU-minutes."]}}